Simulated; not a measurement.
{"reaction": "[SiO₂(OH)₂]²⁻ + C₃H₆O₃ ⇌ [SiO(C₃H₄O₃)(OH)₂]²⁻ + H₂O", "what": "Exchange of hydroxide, oxide or water for C₃H₆O₃, to give Si(IV) with 1 × L-lactate, at a net charge of −2", "ligand": {"name": "L-lactate", "as_a_neutral_molecule": "C₃H₆O₃", "SMILES_without_its_movable_protons,_and_with_its_donors_numbered": "[O-:1][C@@H](C)C([O-:2])=[O:3]"}, "about": "An equilibrium in water at 25 °C and infinite dilution, of the sort that decides what wet etches, cleans and polishes dissolve and keep in solution. A complex here has one central atom, and is given in its lowest form found, with whatever number of bound waters that has. Ions and ligands are crossed to fill series, so many of these species would really precipitate, polymerise or react further, or form too slowly to be seen, and none of that is considered.", "series": ["Exchange of hydroxide, oxide or water for C₃H₆O₃, to give M(IV) with 1 × L-lactate, at a net charge of −2", "Exchange of hydroxide, oxide or water for L, with a charge of 0, to give Si(IV) with 1 × L, at a net charge of −2", "Exchange of hydroxide, oxide or water for C₃H₆O₃, to give Si(IV) with n × L-lactate, at a net charge of −2", "Exchange of hydroxide, oxide or water for C₃H₆O₃, to give Si(IV) with 1 × L-lactate, at a net charge of q"], "method": {"solvent": "There are two models of the water, both inside a continuum. The fuller one gives each solute 12 explicit outer waters, beyond any that are bound to its centre. The other has no outer waters. The continuum has no hydrogen bonds, and hydrates small or highly charged ions too weakly, so without outer waters a reaction that neutralises charge is often too favourable by many powers of ten.", "structures": "The learned potential OrbMol-v2, with a cheap continuum and corrections from DFT, searched the number of bound waters, the donors, the protons' places, the shape and the conformation. The lowest forms were then relaxed in B3LYP-D4 by PySCF, in C-PCM water with SMD's radii, with def2-SVP on H to F, def2-TZVP on heavier atoms (less the main groups' f functions), and diffuse functions on N, chalcogens and halogens. They were ranked by their free energy in ωB97M-V, the main method, less 8 kJ/mol for each bound water, which is our estimate of its gain from outer waters. The lowest was given outer waters, as were any close second and any likely form with one or two more bound waters, which may last only among outer ones. The lowest of those was then taken, by that method and the potential's vibrations, or by DFT's own where those were in doubt. It's used in every method. The model with no outer waters uses the form from which that cluster was begun, which needn't be its own lowest. Except under its clusters, a species is described below as it is with no outer waters.", "outer_waters": "The learned potential searched about 250 arrangements of the outer waters on that form, and B3LYP-D4 relaxed the whole of the likeliest cluster in which the solute keeps its protons and ligands. Its vibrations are from one-sided differences of DFT's forces, less the potential's estimate of their anharmonic error. A solute X has the chemical potential of X(H₂O)₁₂, less that of (H₂O)₁₂ at a twelfth of the liquid's concentration. One minimum so stands for the liquid's many arrangements. Bound waters may come off as it relaxes, which leaves more than 12 outer ones, and those further ones are subtracted at water's own chemical potential. The solute's conformation isn't searched again among the waters, so it may keep an inner hydrogen bond that they would really open. A free ligand, or an ion with only water's ligands, usually has the mean of two or three independent searches. Any CCSD(T) value with outer waters is ωB97M-V's, plus what CCSD(T) changes in the reaction without them, in which each proton is for this counted as H₃O⁺ less H₂O. There is none if a species has another form among the waters.", "free_energies": "All methods share the terms for nuclear motion: a rigid rotor with B3LYP-D4's unscaled harmonic vibrations, from differences of its forces, with Grimme's free-rotor entropy for modes under about 100 cm⁻¹. Small imaginary wavenumbers, which waters' nearly free turns often give, count as real. The terms include the spin's multiplicity and the symmetry number, which for a complex and its clusters is that of its donors on the nearest ideal polyhedron, halved if it's chiral and its ligand isn't. A linear complex has the whole molecule's, if that is larger. Other forms, conformers and orbital degeneracy aren't counted. Solutes are at 1 mol/L, and water is the pure liquid.", "energies": "Final energies are single points by PySCF, in the def2-TZVPD basis with density fitting, in SMD's continuum of water at 25 °C, with SMD18's radii for Br and I and at least 2 Å for each metal. Elements past Kr have def2's scalar-relativistic core potentials, and there is no other relativity, no spin–orbit coupling and no counterpoise correction. The second continuum is C-PCM, with 1.2 times the van der Waals radii (1.32 Å for H, and at least 2.4 Å for metals) and no surface tensions. The values in a vacuum are on the same structures. There most ions with two or more negative charges don't bind their last electrons, which only the basis holds in. CCSD(T) is a composite estimate of its basis limit in a vacuum, with ωB97M-V's solvation energy added: Hartree–Fock in quadruple zeta, MP2's correlation extrapolated from triple and quadruple zeta (both by PySCF), and Psi4's DLPNO-CCSD(T) less its local MP2 in triple zeta, with its normal cut-offs, but for a tight one on pairs and looser ones on triples. The bases are jun-cc-pV(n+d)Z for H, B to F and Al to Cl, cc-pwCVnZ for the d block, and aug-cc-pwCVnZ less its highest diffuse shell for the heavier p block, with core potentials from Cu on. The d block's outer cores and the heavier p block's d shells are correlated, and other cores are frozen. On 14 small reactions of ours, the local approximation was 0.014 eV (0.6% of their mean size) from canonical CCSD(T) on average, and at most 0.04 eV (3%), and bound every complex a little too weakly.", "water": "With outer waters, a water molecule's chemical potential is the step from (H₂O)₁₂ to (H₂O)₁₃, by the means of about 16 searches of each. Without them, it's that of one molecule in the continuum, at 55.34 mol/L.", "properties": "Charges, spins and Wiberg's bond orders are of ωB97M-V's orbitals in SMD, in intrinsic atomic orbitals that are built on the free atoms' Hartree–Fock orbitals. The frontier levels are that calculation's too, where the lowest empty one is often a diffuse state, and the dipole is about the centre of mass.", "tests": "Of 464 species that were searched again with twice the starts, 13 came out over 14 kJ/mol lower with outer waters, which is 2.5 powers of ten in a constant, and 13 as much higher. The largest fall was 25 kJ/mol. Of 925 searches of outer waters on ions that had several, 1 ended over 25 kJ/mol above their middle one, or the lower of two. Such a stray is left out, but wouldn't be noticed in a complex with a ligand, which nearly always has only one. In 189 reactions with no outer waters, ωB97M-V/def2-QZVPPD was 2.9 kJ/mol from the main method on average (4.2% of their free energies' mean size). In 189 reactions with no outer waters, ωB97M-V by Psi4 was 0.9 kJ/mol from the main method on average (1.3% of their free energies' mean size).", "runs": "The runs below include those on rival forms, whose warnings needn't apply to the forms that are used."}, "results": [{"model": "with 12 outer waters", "equation": "[SiO₂(OH)₂]²⁻ + C₃H₆O₃ ⇌ [SiO(C₃H₄O₃)(OH)₂]²⁻ + H₂O", "known_error": "We found too few measured constants of this sort to check it. As a rough guide, this is the check of our binding constants. Against 553 binding constants that were measured, or follow from measured constants, ωB97M-V's values with 12 outer waters were 2.5 powers of ten off on average (50% of their mean size), with a mean error of +1.8.", "scatter": "Independent searches of one solute's outer waters scatter by about 6 kJ/mol, which here is a standard deviation of about 1.3 in the value.", "log₁₀ K of exchange": {"ωB97M-V": 7.0, "PBE0-D3(BJ)": 6.1, "r²SCAN-D4": 4.2, "CCSD(T)": 7.1}, "agreement": "The 4 methods agree in sign, and span 2.9, or 41% of ωB97M-V's value. They share the structures and the model of the water, whose errors aren't in that spread."}, {"model": "with no outer waters", "equation": "[SiO₂(OH)₂]²⁻ + C₃H₆O₃ ⇌ [SiO(C₃H₄O₃)(OH)₂]²⁻ + H₂O", "known_error": "We found too few measured constants of this sort to check it. As a rough guide, this is the check of our binding constants. Against 553 binding constants that were measured, or follow from measured constants, ωB97M-V's values with no outer waters were 9.3 powers of ten off on average (185% of their mean size), with a mean error of +9.3.", "log₁₀ K of exchange": {"ωB97M-V": 14.3, "PBE0-D3(BJ)": 14.8, "r²SCAN-D4": 14.9, "LC-ωPBE-D3(BJ)": 14.6, "CCSD(T)": 14.4}, "agreement": "The 5 methods agree in sign, and span 0.6, or 4% of ωB97M-V's value. They share the structures and the model of the water, whose errors aren't in that spread.", "in_another_continuum": {"ωB97M-V in C-PCM": 17.9}}], "free_energy's_parts_kJ_per_mol": {"ωB97M-V energy in a vacuum": -301.1, "ωB97M-V SMD solvation": 202.4, "B3LYP-D4 nuclear motion, with spin and symmetry": 16.8, "total with no outer waters": -81.9, "ωB97M-V change to the model with outer waters": 41.7, "total with 12 outer waters": -40.2}, "species": [{"species": "[SiO₂(OH)₂]²⁻", "spin": "singlet", "coordination_number": 4, "shape": "tetrahedral", "bonds_to_the_centre": [{"donor": "O", "B3LYP-D4_lengths_Å": [1.593, 1.598], "ωB97M-V_bond_orders": [1.0, 1.0]}, {"donor": "OH", "B3LYP-D4_lengths_Å": [1.719, 1.719], "ωB97M-V_bond_orders": [0.59, 0.59]}], "ωB97M-V_charges_e": {"Si": 1.77, "OH, on average": -0.59, "O, on average": -1.3}, "most_positive_proton": {"on": "O", "ωB97M-V_charge_e": 0.391, "B3LYP-D4_bond_length_Å": 0.967}, "ωB97M-V_levels_eV": {"highest filled": -8.659, "lowest empty": 0.927}, "ωB97M-V_dipole_D": 7.81, "ωB97M-V_SMD_solvation_energy_kJ_per_mol": -1032.9, "CCSD_T1_diagnostic": 0.0175, "B3LYP-D4_zero_point_energy_kJ_per_mol": 88.7, "symmetry_number": 2, "searched": {"relaxations by the learned potential": 264, "constitutions ranked by DFT": 9, "forms that DFT began to relax": 7}, "its_clusters_with_outer_waters": [{"hydrogen_bonds_given_to_the_outer_waters": 2, "hydrogen_bonds_taken_from_them": 8, "ωB97M-V_charge_on_them_e": -0.68, "B3LYP-D4_bonds_to_the_centre_Å": {"O": [1.605, 1.613], "OH": [1.678, 1.679]}, "ωB97M-V_chemical_potential_less_that_with_no_outer_waters_kJ_per_mol": -88.7}, {"hydrogen_bonds_given_to_the_outer_waters": 2, "hydrogen_bonds_taken_from_them": 8, "ωB97M-V_charge_on_them_e": -0.65, "B3LYP-D4_bonds_to_the_centre_Å": {"O": [1.605, 1.615], "OH": [1.678, 1.683]}, "ωB97M-V_chemical_potential_less_that_with_no_outer_waters_kJ_per_mol": -84.2}, {"hydrogen_bonds_given_to_the_outer_waters": 2, "hydrogen_bonds_taken_from_them": 8, "ωB97M-V_charge_on_them_e": -0.67, "B3LYP-D4_bonds_to_the_centre_Å": {"O": [1.61, 1.61], "OH": [1.667, 1.688]}, "ωB97M-V_chemical_potential_less_that_with_no_outer_waters_kJ_per_mol": -87.5}]}, {"species": "C₃H₆O₃", "spin": "singlet", "the_ligands'_movable_protons_are_on": {"alcohol O": 1, "carboxyl O": 1}, "most_positive_proton": {"on": "O", "ωB97M-V_charge_e": 0.423, "B3LYP-D4_bond_length_Å": 0.983}, "ωB97M-V_most_negative_donor's_charge_e": -0.63, "ωB97M-V_levels_eV": {"highest filled": -10.341, "lowest empty": 0.957}, "ωB97M-V_dipole_D": 5.71, "ωB97M-V_SMD_solvation_energy_kJ_per_mol": -52.0, "CCSD_T1_diagnostic": 0.0137, "B3LYP-D4_zero_point_energy_kJ_per_mol": 247.4, "symmetry_number": 1, "searched": {"relaxations by the learned potential": 132, "constitutions ranked by DFT": 1, "forms that DFT began to relax": 4}, "its_clusters_with_outer_waters": [{"hydrogen_bonds_given_to_the_outer_waters": 2, "hydrogen_bonds_taken_from_them": 3, "ωB97M-V_charge_on_them_e": 0.04, "ωB97M-V_chemical_potential_less_that_with_no_outer_waters_kJ_per_mol": 10.1}, {"hydrogen_bonds_given_to_the_outer_waters": 2, "hydrogen_bonds_taken_from_them": 3, "ωB97M-V_charge_on_them_e": 0.05, "ωB97M-V_chemical_potential_less_that_with_no_outer_waters_kJ_per_mol": 19.7}, {"hydrogen_bonds_given_to_the_outer_waters": 2, "hydrogen_bonds_taken_from_them": 3, "ωB97M-V_charge_on_them_e": 0.04, "ωB97M-V_chemical_potential_less_that_with_no_outer_waters_kJ_per_mol": 4.3}]}, {"species": "[SiO(C₃H₄O₃)(OH)₂]²⁻", "spin": "singlet", "coordination_number": 4, "shape": "tetrahedral", "bonds_to_the_centre": [{"donor": "alcohol O of C₃H₄O₃", "B3LYP-D4_lengths_Å": [1.676], "ωB97M-V_bond_orders": [0.63]}, {"donor": "O", "B3LYP-D4_lengths_Å": [1.57], "ωB97M-V_bond_orders": [1.1]}, {"donor": "OH", "B3LYP-D4_lengths_Å": [1.669, 1.672], "ωB97M-V_bond_orders": [0.69, 0.67]}], "ωB97M-V_charges_e": {"Si": 1.85, "C₃H₄O₃": -1.47, "OH, on average": -0.57, "O": -1.24}, "most_positive_proton": {"on": "O", "ωB97M-V_charge_e": 0.407, "B3LYP-D4_bond_length_Å": 0.968}, "ωB97M-V_levels_eV": {"highest filled": -9.223, "lowest empty": 0.943}, "ωB97M-V_dipole_D": 7.76, "ωB97M-V_SMD_solvation_energy_kJ_per_mol": -851.7, "CCSD_T1_diagnostic": 0.0151, "B3LYP-D4_zero_point_energy_kJ_per_mol": 275.1, "symmetry_number": 1, "searched": {"relaxations by the learned potential": 176, "constitutions ranked by DFT": 14, "forms that DFT began to relax": 9}, "other_forms": [{"form": "[Si(C₃H₄O₃)(OH)₄]²⁻", "spin": "singlet", "shape": "trigonal bipyramidal", "donors": {"alcohol O of C₃H₄O₃": 1, "OH": 4}, "free_energy_above_it_with_no_outer_waters_kJ_per_mol": {"ωB97M-V": 14.4, "PBE0-D3(BJ)": 17.1, "r²SCAN-D4": 12.5, "LC-ωPBE-D3(BJ)": 16.1}}], "B3LYP-D4_harmonic_wavenumbers_cm⁻¹": "31 52 95 172 213 227 237 294 303 322 342 376 399 454 517 636 688 724 770 784 815 860 865 970 1051 1059 1127 1129 1143 1302 1344 1370 1421 1440 1453 1574 3007 3033 3115 3141 3322 3810", "B3LYP-D4_atoms_Å": "Si 0.000 0.000 0.000; O 0.048 -1.658 -0.239; C 1.209 -2.474 -0.173; C 0.775 -3.906 0.136; C 2.071 -2.414 -1.462; O 3.098 -3.140 -1.478; O 1.716 -1.647 -2.406; H 1.868 -2.118 0.641; H 0.138 -4.296 -0.674; H 0.199 -3.924 1.074; H 1.645 -4.567 0.249; O -1.634 0.349 -0.068; O 0.682 0.625 -1.389; O 0.629 0.511 1.344; H 1.061 -0.121 -1.921; H -2.069 0.150 -0.909", "forms_compared_with_outer_waters": {"about": "Each is from its own search, and as DFT left it. Their free energies are by ωB97M-V and the learned potential's vibrations, and are unsure by about 10 kJ/mol. ", "forms": [{"form": "[SiO(C₃H₄O₃)(OH)₂]²⁻", "spin": "singlet", "shape": "tetrahedral", "donors": {"alcohol O of C₃H₄O₃": 1, "OH": 2, "O": 1}, "free_energy_kJ_per_mol": 0}, {"form": "[Si(C₃H₄O₃)(OH)₄]²⁻", "spin": "singlet", "shape": "trigonal bipyramidal", "donors": {"alcohol O of C₃H₄O₃": 1, "OH": 4}, "free_energy_kJ_per_mol": 27}]}, "its_clusters_with_outer_waters": [{"hydrogen_bonds_given_to_the_outer_waters": 1, "hydrogen_bonds_taken_from_them": 10, "ωB97M-V_charge_on_them_e": -0.62, "B3LYP-D4_bonds_to_the_centre_Å": {"alcohol O of C₃H₄O₃": [1.657], "O": [1.582], "OH": [1.657, 1.664]}, "ωB97M-V_chemical_potential_less_that_with_no_outer_waters_kJ_per_mol": -42.8}], "the_first_cluster's_B3LYP-D4_atoms_Å": "Si 0.000 0.000 0.000; O -0.273 -1.635 -0.004; C 0.683 -2.658 0.232; C -0.059 -3.954 0.552; C 1.631 -2.866 -0.965; O 2.627 -3.624 -0.758; O 1.391 -2.309 -2.067; H 1.321 -2.386 1.090; H -0.676 -4.264 -0.306; H -0.716 -3.794 1.420; H 0.647 -4.761 0.791; O -1.489 0.674 -0.270; O 0.947 0.314 -1.331; O 0.629 0.570 1.335; H 1.153 -0.502 -1.838; H -1.928 0.434 -1.135; O -1.123 -2.297 -3.173; H -1.585 -3.054 -2.784; H -0.248 -2.277 -2.713; O -0.975 0.675 3.472; H -0.346 0.595 2.698; H -1.849 0.765 3.032; O -3.250 0.978 1.818; H -3.526 1.908 1.817; H -2.662 0.889 1.030; O 2.293 -6.394 -1.109; H 2.389 -5.425 -0.993; H 2.908 -6.610 -1.825; O -2.526 -0.026 -2.625; H -3.460 -0.277 -2.567; H -2.045 -0.867 -2.841; O 3.563 -4.307 1.735; H 3.183 -4.059 0.858; H 3.603 -5.274 1.716; O 3.029 -0.262 2.126; H 3.472 0.531 2.460; H 2.130 0.059 1.825; O 0.838 3.231 1.648; H 0.453 3.360 2.542; H 0.809 2.241 1.520; O -0.358 3.220 4.218; H -0.638 2.288 4.011; H -1.182 3.729 4.244; O -1.145 3.512 -0.262; H -0.454 3.537 0.445; H -1.426 2.574 -0.259; O 4.469 -3.944 -2.765; H 5.214 -4.376 -2.322; H 3.798 -3.810 -2.051; O 0.539 2.860 -2.465; H -0.048 3.203 -1.756; H 0.739 1.948 -2.165"}], "run_times": ["a search by a learned potential (OrbMol-v2, with a cheap continuum), with single points by B3LYP-D4 in C-PCM water in PySCF, 3 runs (3 to 13 atoms): 18 to 73 s each on 8 vCPUs (AMD EPYC, Intel Xeon).", "relaxation of the likeliest forms by B3LYP-D4 in C-PCM water, in PySCF, 4 runs (3 to 13 atoms): 17 to 184 s each on 4 vCPUs (AMD EPYC).", "a search by a learned potential (OrbMol-v2, with a cheap continuum), with single points and forces by B3LYP-D4 in C-PCM water in PySCF, 2 runs (13 to 22 atoms): 115 to 527 s each on 8 vCPUs (AMD EPYC).", "vibrations by B3LYP-D4 in C-PCM water, in PySCF, 3 runs (3 to 12 atoms): 5 to 168 s each on 4 vCPUs (AMD EPYC).", "def2-TZVPD single points in PySCF, in four functionals in SMD water, and in ωB97M-V also in C-PCM and a vacuum, 11 runs (3 to 19 atoms): 11 to 724 s each on 4 vCPUs (AMD EPYC, Intel Xeon).", "a search for forms with more bound waters by a learned potential (OrbMol-v2, with a cheap continuum), with single points by B3LYP-D4 in C-PCM water in PySCF, 2 runs (13 to 22 atoms): 33 to 70 s each on 8 vCPUs (AMD EPYC).", "a search of outer waters by a learned potential (OrbMol-v2, with a cheap continuum), 8 runs (43 to 55 atoms): 484 to 1,375 s each on 32 vCPUs (AMD EPYC, Intel Xeon).", "relaxation with outer waters by B3LYP-D4 in C-PCM water, in PySCF, 8 runs (43 to 55 atoms): 517 to 1,963 s each on 16 vCPUs (AMD EPYC, Intel Xeon).", "vibrations with outer waters by B3LYP-D4 in C-PCM water, in PySCF, 8 runs (43 to 52 atoms): 1,513 to 2,315 s each on 32 vCPUs (AMD EPYC, Intel Xeon).", "def2-TZVPD single points in PySCF, in three functionals in SMD water, 7 runs (43 to 52 atoms): 539 to 1,322 s each on 16 vCPUs (AMD EPYC).", "relaxation of the likeliest forms by B3LYP-D4 in C-PCM water, in PySCF (19 atoms): 486 s on 8 vCPUs (AMD EPYC).", "vibrations by B3LYP-D4 in C-PCM water, in PySCF, 2 runs (16 to 19 atoms): 217 to 313 s each on 16 vCPUs (AMD EPYC).", "def2-TZVPD single points in PySCF, in three functionals in SMD water (55 atoms): 823 s on 32 vCPUs (AMD EPYC)."]}